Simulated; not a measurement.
{"formula": "Cu2ZnGeTeS3", "space_group": "Cm", "property": "surface energy and band edges", "of": {"face": "(1 1 0)", "terminations": ["half a plane of Zn, with Te at 0.60 Å beneath it as cut", "half a plane of Zn, with S at 0.61 Å beneath it as cut"]}, "method": {"name": "r²SCAN on a slab, with HSE06 for the band edges that are marked so", "program": "dft", "known_error": "We haven't tested such a face's values against measurement."}, "notes": ["The cut leaves half of one plane on each side, and a face that ends in a whole plane can have very different values.", "The cut breaks 4.5 Zn–S (2.35 to 2.39 Å), 3.0 Cu–S (2.30 Å), 3.0 Cu–Te (2.56 Å) and 1.5 Zn–Te (2.61 Å) bonds per nm², for the two new faces together.", "The slab's two sides differ, so its energy and stress are their means, and any pair of numbers is in the order of the terminations.", "The slab is bare and stoichiometric. A learned potential (PET-OMat) chose its cut and starting positions, from which r²SCAN relaxed it, with its middle held. A reconstruction may have been missed.", "The values leave out spin–orbit coupling.", "The remaining notes are on the crystal's structure and ground state.", "r²SCAN puts Cu's and Ag's filled d levels too high, so such a compound's gap is typically 0.6 to 1.1 eV too narrow, and can close."], "caution": "Some of these results are doubtful; see the notes after them.", "structure": {"cell": {"a": 7.785, "b": 7.657, "c": 6.694, "beta": 124.89}, "sites": [["Cu", "4b", 0, 0.2198, 0], ["Zn", "2a", 0.4911, 0, 0.457], ["Ge", "2a", 0.9678, 0, 0.4671], ["Te", "2a", 0.3682, 0, 0.7469], ["S", "2a", 0.8589, 0, 0.7168], ["S", "4b", 0.3564, 0.2598, 0.2177]], "relaxed_in": "r²SCAN", "starting_structure": "a calculated one from the Open Quantum Materials Database", "slab": {"atoms": 80, "thickness_A": 24.5, "surface_cell": {"a": 6.69, "b": 10.22, "gamma": 102.7}}}, "values": {"mean_surface_energy_J_per_m2": 0.47, "ionisation_energy_eV": null, "electron_affinity_eV": null, "mean_tensile_surface_stress_averaged_over_directions_N_per_m": 0.5, "outer_atoms_move_out_from_slab_middle_A": [{"Zn": -0.64}, {"Zn": -1.5}]}, "ground_state": {"method": "r²SCAN", "program": "dft", "energy_above_hull_meV_per_atom": 52, "magnetic_order": "none"}, "notes_on_the_results": {"notes": ["Once relaxed, the slab seems to have an electric field inside, which tilts its levels from one face to the other. So its levels are unreliable, and aren't given as values.", "Relaxing moves Zn atoms by up to 1.8 Å, so the values are of a face that has rearranged, and may no longer end as it was cut."]}, "run_times": {"this_property": ["The learned potential PET-OMat, first guess at the structure, which DFT may not use (8 atoms): 10 s on 4 vCPUs (Intel Xeon).", "The learned potential PET-OMat, screening and relaxations of candidate slabs, 4 runs (at most 128 atoms): from 37 s (1 face) to 3.5 min (13 faces) on 16 vCPUs, summing to 5.8 min.", "r²SCAN single point, 23 runs: from 12 s (16 atoms, 105 k-points) to 5.1 min (80 atoms, 54 k-points, cell with vacuum) on 16 vCPUs, summing to 36 min.", "r²SCAN single point, 5 runs: from 21 s (8 atoms, 225 k-points) to 37 s (24 atoms, 9 k-points, cell with vacuum) on 4 vCPUs (Intel Xeon), summing to 2.7 min.", "r²SCAN single point, 3 runs (8 atoms): from 21 s (252 k-points) to 1.7 min (1,377 k-points) on 4 vCPUs, summing to 2.4 min.", "r²SCAN relaxation in a fixed cell, 13 runs (cell with vacuum): from 26 s (24 atoms, 16 k-points, 5 steps) to 4.2 min (80 atoms, 12 k-points, 7 steps) on 16 vCPUs, summing to 14 min.", "HSE06 single point with band energies (8 atoms, 100 k-points, bands at 3 k-points): 35 s on 16 vCPUs (AMD EPYC).", "r²SCAN single point with band energies, 2 runs (8 atoms, bands at 1 k-point): 13 s (100 k-points) and 17 s (128 k-points) on 4 vCPUs (Intel Xeon).", "r²SCAN single point with band energies, 2 runs (cell with vacuum): 49 s (40 atoms, 25 k-points, bands at 20 k-points) and 4.2 min (80 atoms, 15 k-points, bands at 17 k-points) on 16 vCPUs.", "HSE06 single point, 5 runs (cell with vacuum): from 52 s (24 atoms, 9 k-points) to 2.2 min (48 atoms, 6 k-points) on 16 vCPUs, summing to 7.3 min.", "Together these used 19 vCPU-hours.", "These runs were for 6 cuts of its faces together."]}}